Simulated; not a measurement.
{"property": "core-level binding energies and their shifts (XPS)", "surface": "bare NiSi(010), in the setting Pnma, whose b is the shortest axis", "species": "SiMe3(OMe) (methoxytrimethylsilane), adsorbed whole. Its O is bonded to 1 Si of the surface.", "structure_from": "r²SCAN+rVV10 in our DFT code relaxed it, after a search with a learned potential. It's the lowest structure found in which the adsorbate stays whole, and its reactions, which may lead lower, weren't searched for. In that functional it lies at -1.08 eV from the clean slab and the free adsorbate.", "series": ["Core levels after adsorption of trimethylsilyl compounds, Me3SiX, on bare NiSi(010), in the setting Pnma, whose b is the shortest axis, changing the group X", "Core levels after adsorption of SiMe3(OMe) on bare silicides and aluminides, changing the compound"], "slab": "The slab was cut from the bulk crystal, with 5 atomic layers. The lowest 2 are held at the bulk's places. Here its cell has 40 Ni, 41 Si, 4 C, 12 H and O in all, on 1.13 nm², which makes 0.89 of the added species per nm². This five-layer slab takes a (1×2) distortion of up to 0.5 Å, which is calculated and not a measured one, and an adsorbate can change it. The clean face is metastable, as a rearranged form of a slab of 80 atoms lies about 0.1 eV lower in r²SCAN+rVV10.", "definition": "A binding energy is the energy that takes one electron out of that atom's core shell, with the other electrons relaxed and the nuclei held, as in the main line of an X-ray photoelectron spectrum (XPS). It counts from the Fermi level. For a shift from a gas, the clean face's work function is added. A shift is this line less the other, so that a positive one is a higher binding energy. Its initial-state part is the change in the depth of the shell's Kohn–Sham level without a hole, and its final-state part is the rest, which is negative where the hole is better screened. Satellites, multiplets and vibrations are left out.", "method": "Plane-wave PAW DFT in VASP 6.6.1, in r²SCAN, RPBE and PBEsol, all on that one structure, with a cutoff of 450 eV, real-space projectors, Gaussian smearing of 0.15 eV, a shifted 3×3 mesh, and the Coulomb kernel cut off across the vacuum. The PAW files are Ni, Si_GW, C, H and O. Each energy is the difference of two self-consistent total energies, with and without the hole (ΔSCF). The hole is spherical and has no spin, and the rest of the core is frozen. The runs have no spin. The electron goes to the Fermi level. Our own classical correction, for a charge and its mirror image with the calculated dipole, takes out the repulsion of the hole's periodic images. Charges are Bader's, from critic2, and count the hole's own. They're only a rough guide to a shift, since a hole makes its atom's basin swell, and the border between two atoms of one element moves easily. So a species' gain of Bader electrons overstates what the hole draws from the slab, most of all where its atom is bonded to the surface. A bond here is a distance within about 0.4 Å of the sum of two covalent radii.", "scale": "The calculation gives only differences, so each functional is made to match one measured line of each element, which no shift depends on: Si 2p3/2 at 107.1 eV in SiH4 gas (our estimate from the 107.3 eV that Ozaki et al., 2016 give for Si 2p, which we take for the doublet's centre); O 1s at 539.9 eV in H2O gas (as given by Ozaki et al., 2016); C 1s at 290.84 eV in CH4 gas (as given by Wang and Chong, 2025); Ni 2p3/2 at 852.8 eV from the Fermi level in NiAl (as given by Hsu et al., 1988).", "known_errors": "Our lab check was on faces of metals, clean and with atoms or small molecules. r²SCAN missed 19 measured shifts of the substrate's own top atoms by 0.07 eV on average, or 20% of their mean size (RPBE by 0.06 eV and PBEsol by 0.06 eV), and by 0.1 at most, and had the right sign in 15 of the 15 of 0.2 eV or more. It missed 34 binding energies by 0.20 eV on average, or 0.05% (RPBE by 0.26 eV and PBEsol by 0.27 eV), and by 0.7 at most. In a change of those from one species or surface to another it missed by 0.29 eV, or 23% of the changes' mean size. That met our own marks. It had no case like this one, with such a species on this sort of substrate, so these values' errors may be larger. The scale of Ni is set in a metallic crystal, and carries over to other materials less well. On such scales r²SCAN's binding energies of gases were off from measurements by -0.1 to +0.1 eV for Sn, -1.2 to -0.3 eV for Ti, -1.1 to -0.3 eV for Cr, +0.3 to +0.4 eV for Fe and +0.2 to +0.9 eV for Co (at most 0.3%), and no other element was tested. A distance between such a line and another element's has that error too, and shifts between like compounds should be surer. On the molecules by which we chose the PAW files, r²SCAN's shifts differed on average from those of all-electron PySCF, whose whole core relaxes, by 0.18 eV for Si (7%; 6 molecules; 0.11 eV in the final-state part alone), 0.03 eV for O (2%; 8 molecules; 0.05 eV in the final-state part alone), 0.05 eV for C (1%; 10 molecules; 0.03 eV in the final-state part alone) and 0.08 eV for Ni (8%; 3 molecules; 0.23 eV in the final-state part alone). In tests on Al, Cu or Ru, a line moved by 0.02 eV on average and 0.07 at most with the holes twice as far apart, at the same coverage (6 holes, in PBEsol); by 0.01 eV on average and 0.02 at most with a finer k-mesh (6 holes, in PBEsol); by 0.04 eV on average and 0.14 at most with a cutoff of 600 eV and exact projectors (6 holes, in r²SCAN). At the top of a tall species the holes' distance moved one by 0.11 eV. No thicker slab of a metal was tested. No shift of a surface species from a free molecule was checked against measurements, and such a one also has the error of the face's vacuum level. The lines are for this coverage, and include the field of the species in the other cells. In three PBEsol tests outside metals, a quarter of the coverage moved a line by 0.14 to 0.37 eV, or 14 to 27% of the species' change to the vacuum level. A line also depends on its structure: bonds 0.02 Å shorter moved one molecule's Hf 4f by 0.22 eV.", "substrate": {"about": "Its own lines are of a hole in a supercell of 96 atoms of the bulk crystal, at the slab's calculated lattice. The scales' crystals have lattices of their own, so even a pure metal's line can differ a little from the one that sets its scale.", "binding_energy_eV": {"Ni 2p3/2": {"r²SCAN": 853.74, "RPBE": 853.68, "PBEsol": 853.66}, "Si 2p3/2": {"r²SCAN": 99.57, "RPBE": 99.68, "PBEsol": 99.77}}, "clean_face's_work_function_eV": {"r²SCAN": 4.72, "RPBE": 4.54, "PBEsol": 4.73}, "work_function_with_the_species_in_r²SCAN_eV": 3.34}, "lines": [{"line": "Si 2p3/2", "atom": "Si1", "which_is": "Si in SiMe3(OMe), bonded to O and 3 C", "atoms_like_it_with_itself": 1, "bond_lengths_ang": {"O": [1.75], "C": [1.85, 1.85, 1.86]}, "height_over_the_clean_face's_outermost_heavy_atom_ang": 3.2, "doubt": "With a hole in every cell the work function is under 2 eV, so the species probably draws too many electrons. In one such test, putting the holes twice as far apart cut those by 30%, and the line by 0.11 eV.", "binding_energy_eV": {"r²SCAN": 102.17, "RPBE": 102.09, "PBEsol": 102.03}, "shifts": [{"from": "the substrate's own line", "eV": {"r²SCAN": 2.61, "RPBE": 2.41, "PBEsol": 2.26}, "initial-state_part_in_r²SCAN_eV": 0.68, "final-state_part_in_r²SCAN_eV": 1.93}, {"from": "free SiMe3(OMe)'s Si bonded to O and 3 C", "eV": {"r²SCAN": 0.58, "RPBE": 0.4, "PBEsol": 0.45}, "initial-state_part_in_r²SCAN_eV": 2.29, "final-state_part_in_r²SCAN_eV": -1.71}], "in_r²SCAN": {"bader_charge_without_and_with_the_hole_e": [2.87, 2.11], "species'_gain_of_bader_electrons_with_the_hole": 0.42, "correction_for_the_hole's_images_already_included_eV": -0.1}}, {"line": "O 1s", "atom": "O2", "which_is": "O in SiMe3(OMe), bonded to C and Si, and to Si of the surface", "atoms_like_it_with_itself": 1, "bond_lengths_ang": {"C": [1.46], "Si": [1.75], "surface Si": [1.89]}, "height_over_the_clean_face's_outermost_heavy_atom_ang": 1.9, "binding_energy_eV": {"r²SCAN": 533.86, "RPBE": 533.75, "PBEsol": 533.85}, "shifts": [{"from": "free SiMe3(OMe)'s O bonded to C and Si", "eV": {"r²SCAN": 1.0, "RPBE": 0.8, "PBEsol": 0.91}, "initial-state_part_in_r²SCAN_eV": 3.63, "final-state_part_in_r²SCAN_eV": -2.63}], "in_r²SCAN": {"bader_charge_without_and_with_the_hole_e": [-1.46, -0.89], "species'_gain_of_bader_electrons_with_the_hole": 0.34, "correction_for_the_hole's_images_already_included_eV": -0.04}}, {"line": "C 1s", "atom": "C3", "which_is": "C in SiMe3(OMe), bonded to 3 H and O", "atoms_like_it_with_itself": 1, "bond_lengths_ang": {"H": [1.09, 1.09, 1.09], "O": [1.46]}, "height_over_the_clean_face's_outermost_heavy_atom_ang": 2.3, "binding_energy_eV": {"r²SCAN": 286.89, "RPBE": 286.77, "PBEsol": 286.72}, "shifts": [{"from": "free SiMe3(OMe)'s C bonded to 3 H and O", "eV": {"r²SCAN": -0.53, "RPBE": -0.72, "PBEsol": -0.62}, "initial-state_part_in_r²SCAN_eV": 1.98, "final-state_part_in_r²SCAN_eV": -2.51}], "in_r²SCAN": {"bader_charge_without_and_with_the_hole_e": [0.34, -0.69], "species'_gain_of_bader_electrons_with_the_hole": 0.46, "correction_for_the_hole's_images_already_included_eV": -0.03}}, {"line": "C 1s", "atom": "C4", "which_is": "C in SiMe3(OMe), bonded to 3 H and Si", "atoms_like_it_with_itself": 3, "bond_lengths_ang": {"H": [1.09, 1.1, 1.1], "Si": [1.85]}, "height_over_the_clean_face's_outermost_heavy_atom_ang": 2.7, "binding_energy_eV": {"r²SCAN": 284.56, "RPBE": 284.59, "PBEsol": 284.54}, "shifts": [{"from": "free SiMe3(OMe)'s C bonded to 3 H and Si", "eV": {"r²SCAN": -0.53, "RPBE": -0.66, "PBEsol": -0.59}, "initial-state_part_in_r²SCAN_eV": 1.62, "final-state_part_in_r²SCAN_eV": -2.15}], "in_r²SCAN": {"bader_charge_without_and_with_the_hole_e": [-0.81, -1.49], "species'_gain_of_bader_electrons_with_the_hole": 0.31, "range_of_the_like_atoms'_initial-state_shifts_from_this_one_eV": [0.0, 0.21], "correction_for_the_hole's_images_already_included_eV": -0.07}}, {"line": "Si 2p3/2", "atom": "Si5", "which_is": "surface Si bonded to 4 Ni and Si, and to O of the species", "atoms_like_it_with_itself": 1, "bond_lengths_ang": {"Ni": [2.23, 2.36, 2.37, 2.41], "Si": [2.47], "species O": [1.89]}, "height_over_the_clean_face's_outermost_heavy_atom_ang": 0.1, "binding_energy_eV": {"r²SCAN": 100.11, "RPBE": 100.15, "PBEsol": 100.25}, "shifts": [{"from": "the substrate's own line", "eV": {"r²SCAN": 0.55, "RPBE": 0.48, "PBEsol": 0.49}, "initial-state_part_in_r²SCAN_eV": 0.47, "final-state_part_in_r²SCAN_eV": 0.08}], "in_r²SCAN": {"bader_charge_without_and_with_the_hole_e": [0.73, 0.04], "correction_for_the_hole's_images_already_included_eV": 0.0}}], "agreement_of_the_functionals": {"shifts_whose_sign_they_agree_on": 6, "shifts_whose_sign_they_disagree_on": 0, "their_mean_span": "0.19 eV, or 19% of the shifts' mean size"}, "clean_face's_top_atoms'_binding_energies_in_r²SCAN_eV": ["Si bonded to 4 Ni and Si, 0.0 Å deep: 98.99", "Si bonded to 5 Ni, 0.0 Å deep: 99.49", "Si bonded to 6 Ni and Si, 1.7 Å deep: 99.35"], "structure": {"about": "In Å, with z along the outward normal. The atoms with lines are numbered, and the rest of the species and the slab's nearest atoms follow.", "cell_ang": [[10.179, 0.0, 0.0], [0.0, 11.095, 0.0], [0.0, 0.0, 23.0]], "atoms": ["Si1 0.00 0.00 0.00", "O2 1.12 -0.25 -1.32", "C3 2.51 -0.39 -0.88", "C4 -1.67 -0.61 -0.50", "Si5 0.75 -0.74 -3.12", "H -2.31 -0.60 0.38", "H -1.63 -1.65 -0.85", "H -2.15 -0.01 -1.27", "C 0.63 -1.05 1.40", "H 1.57 -0.71 1.82", "H -0.12 -1.02 2.20", "H 0.73 -2.09 1.10", "C 0.08 1.81 0.36", "H -0.59 2.06 1.19", "H -0.23 2.40 -0.51", "H 1.08 2.14 0.64", "H 2.71 0.36 -0.11", "H 3.16 -0.20 -1.74", "H 2.67 -1.40 -0.51", "Ni -0.94 -2.19 -3.21", "Ni -0.82 0.35 -4.50", "Ni 1.64 -2.93 -3.32", "Ni 1.72 0.93 -4.56", "Si 2.65 -1.27 -4.61", "Ni 4.16 -2.18 -3.22", "Si 3.31 2.06 -3.21", "Si -1.79 2.03 -3.16", "Si 5.85 -0.74 -3.19", "Si 0.06 -3.17 -4.90", "Ni 4.27 0.35 -4.58", "Ni -3.44 -2.93 -3.30", "Si 0.80 -0.18 -6.38", "Ni -0.90 4.21 -3.26", "Ni 1.60 3.46 -3.20", "Si -2.43 -1.29 -4.64"]}, "run_times": ["the ground state of a slab in VASP, in PBEsol and then RPBE and then r²SCAN (98 atoms): 1,449 s on 16 vCPUs (AMD EPYC).", "a core hole of a slab in VASP, in PBEsol and then RPBE and then r²SCAN, 5 runs (98 atoms): 1,637 to 2,675 s each on 16 vCPUs (AMD EPYC, Intel Xeon)."]}